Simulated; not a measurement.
{"formula": "CrFeRu2", "space_group": "P4/mmm", "property": "orbital make-up of the electronic states", "method": {"name": "r²SCAN, with Löwdin's projections of the states", "program": "our DFT code", "known_error": "In our tests on 61 crystals, our DFT code and VASP agreed within 0.05 eV on a centre and 1 point on a share nine times in ten, but another choice of orbitals often changes a share by 10 to 60% of itself, and typically moves a centre by 0.1 eV, or by 0.3 for an early metal's d and 0.7 for a metal's p."}, "notes": ["Our DFT code projects the states on free atoms' orbitals, made orthogonal by Löwdin's method, and our own script averages over energy, so counts and shares are approximate.", "A shell's centre is the mean energy of the middle 80% of its filled states, over all its element's atoms, and its marks are the means around their 10% and 90% points. Its count includes its share of the bonds, so a formally empty shell has one too.", "Energies are from the Fermi level, and states are counted down to −12 eV, or −17 for Cr 3d. A shell may have gaps between its marks, so its centre is a mean and needn't be a level. Weight in a distant band can pull a mark far out, and the centre too.", "Densities of states are of both spins, and are converged to about 5%, except beside narrow peaks and in dips. Those at the Fermi level are averaged over about 0.1 eV, so beside a steep edge they take in its tail.", "The rest of the states lies in shells that aren't named, such as most elements' outer s, or in no orbital, as between the atoms. Most metals' empty p shells aren't projected on, so their neighbours' counts and shares take in part of that weight.", "The remaining notes are on the crystal's structure and ground state.", "r²SCAN puts the magnetic metals Cr, Fe and Co too low in energy beside many of their compounds, so one that has been made can seem unstable, most of all where that element is among its competing phases.", "r²SCAN can give a metal moments that are too large, or that the real one lacks, and can choose the wrong order."], "structure": {"cell": {"a": 3.783, "c": 3.64}, "sites": [["Cr", "1a", 0, 0, 0], ["Fe", "1c", 0.5, 0.5, 0], ["Ru", "2e", 0, 0.5, 0.5]], "relaxed_in": "r²SCAN", "starting_structure": "a calculated one from the Alexandria database"}, "values": {"filled_shells": {"Cr 3d": {"electrons_per_atom": 4.9, "centre_eV": -2.23, "lower_mark_eV": -4.6, "upper_mark_eV": -0.4}, "Fe 3d": {"electrons_per_atom": 6.6, "centre_eV": -3.05, "lower_mark_eV": -4.8, "upper_mark_eV": -0.9}, "Ru 4d": {"electrons_per_atom": 7.3, "centre_eV": -2.86, "lower_mark_eV": -5.0, "upper_mark_eV": -0.7}}, "states_at_the_fermi_level_per_eV_per_atom": 0.92, "mean_states_per_eV_per_atom_in_ranges_from_the_fermi_level": {"−1.5 to 0 eV": 1.23, "−0.3 to 0 eV": 1.04, "0 to 0.3 eV": 0.86, "0 to 1.5 eV": 0.84}, "shares_at_the_fermi_level_percent": {"Ru 4d": 48, "Cr 3d": 23, "Fe 3d": 14, "the rest": 15}, "states_at_the_fermi_level_per_eV_per_atom_of_its_element": {"Cr 3d": 0.85, "Fe 3d": 0.52, "Ru 4d": 0.88}}, "ground_state": {"method": "r²SCAN", "program": "our DFT code", "energy_above_hull_meV_per_atom": 99, "magnetic_order": "ferrimagnetic"}, "notes_on_the_results": {"notes": ["Within 1.5 eV of the Fermi level the density of states, per eV and atom and averaged over about 0.1 eV, is highest (1.62) at the lower end of that range. Within 1.5 eV of the Fermi level it is lowest (0.68) at +0.90 eV."]}, "run_times": {"this_property": ["Our DFT code, r²SCAN single point with density of states (4 atoms, 810 k-points, 5,202-point k-mesh for the density of states, spin-polarised): 46 s on 4 vCPUs (AMD EPYC)."]}}